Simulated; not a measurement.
{"formula": "Zr2RhAl3", "space_group": "P6_3/mmc", "property": "magnetic ground state among collinear orders", "method": {"name": "r²SCAN", "program": "dft", "known_error": "On metals with no moment on V to Ni or in an f shell in our tests, it told rightly whether a magnet has a net moment or is an antiferromagnet in 4 of 7, gave moments to 7 of 18 that have no magnetic order, and made weak magnets' moments several times too large. Its competing phases and elements may have used any of our builds. Put on one zero, their energies agreed within 0.13 meV per atom in nine of ten, but about one magnetic run in fifty ended in another state."}, "notes": ["The moments are spins alone, and a site's is that within a sphere whose radius is about 0.4 of its atom's shortest bond.", "The polarisation is averaged over about 0.1 eV.", "r²SCAN can give a metal moments that are too large, or that the real one lacks, and can choose the wrong order."], "caution": "Some of these results are doubtful; see the notes after them.", "structure": {"cell": {"a": 5.326, "c": 8.359}, "sites": [["Zr", "4f", "1/3", "2/3", 0.0637], ["Rh", "2a", 0, 0, 0], ["Al", "6h", 0.833, 0.666, 0.25]], "relaxed_in": "r²SCAN", "starting_structure": "a calculated one from the Alexandria database"}, "values": {"magnetic_order": "ferromagnetic", "kind_of_order_is_decided_in_this_method": true, "net_moment_μB_per_formula_unit": 2.13, "magnetisation_T": 0.24, "site_moments_μB": {"Zr": 0.59, "Rh": 0.2}, "spin_polarisation_at_fermi_level_percent": 3, "list_of_orders": [{"order": "parallel spins", "energy_meV_per_magnetic_atom": 0}, {"order": "spins opposed in none of the Zr–Zr pairs at 3.11 Å, 1/3 at 3.25 Å and all at 6.24 Å (0.4 μB on Zr)", "energy_meV_per_magnetic_atom": 24}, {"order": "spins opposed in none of the Zr–Zr pairs at 3.11 Å, 1/3 at 3.25 Å and 2/3 at 6.24 Å (0.4 μB on Zr)", "energy_meV_per_magnetic_atom": 30}, {"order": "spins opposed in all of the Zr–Zr pairs at 3.11 Å, none at 3.25 Å and none at 6.24 Å (0.2 μB on Zr)", "energy_meV_per_magnetic_atom": 35}]}, "ground_state": {"method": "r²SCAN", "program": "dft", "energy_above_hull_meV_per_atom": 0}, "notes_on_the_results": {"notes": ["By their coarse meshes of k-points, the list's energies can be several meV off.", "This is the lowest state found from ten collinear starts. The list's distances and energies, per Zr, are from rougher runs with fewer k-points, on the structure relaxed from parallel spins. With the two compared states relaxed and with the full k-points, the best other state lies 22 meV per Zr higher. The list leaves out further states, from +36 up."]}}